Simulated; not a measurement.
{"formula": "NaAg2HCl4", "space_group": "Fmm2", "property": "effective masses", "method": {"name": "r²SCAN without spin–orbit coupling or phonons, as the bare bands' conductivity masses, averaged over each edge's carriers at 300 K", "program": "The DFT code and BoltzTraP2 26.3.1", "known_error": "In our tests against HSE06 with spin–orbit coupling, r²SCAN's mean masses were 8% off for the electrons of 12 semiconductors and 13% off for the holes of nine, which were mostly too light."}, "notes": ["A carrier's mass is the harmonic mean over directions.", "The distance to the next band is the least at one k-point, among the states within 0.1 eV of the edge.", "Values are capped at 50 mₑ. A heavier mass is only rough, and the interpolation's noise can make it far too light.", "Coordinates of k are in the reciprocal axes of the conventional cell.", "The remaining notes are on the crystal's structure and ground state.", "r²SCAN puts Cu's and Ag's filled d levels too high, so such a compound's gap is typically 1 to 2 eV too narrow, and can close."], "values": {"electron_mass_mₑ": 0.35, "electron_masses_by_direction_mₑ": {"along c": 0.3, "along a": 0.33, "along b": 0.43}, "electron_density_of_states_mass_mₑ": 0.35, "effective_density_of_conduction_states_at_300_K_per_cm3": 5.1e+18, "conduction_bottom_at": "Γ", "distance_to_the_next_conduction_band_eV": 2.07, "hole_mass_mₑ": 0.7, "hole_masses_by_direction_mₑ": {"along c": 0.39, "along a": 0.58, "along b": "over 50"}, "hole_density_of_states_mass_mₑ": 2.0, "effective_density_of_valence_states_at_300_K_per_cm3": 7e+19, "valence_top_at": "zone-boundary point k = (0, 0, 1)", "distance_to_the_next_valence_band_eV": 0.11}, "structure": {"cell": {"a": 7.382, "b": 11.622, "c": 8.036}, "sites": [["Na", "4a", 0, 0, 0], ["Ag", "8b", 0.25, 0.25, 0.2381], ["H", "4a", 0, 0, 0.6826], ["Cl", "8c", 0, 0.2363, 0.9865], ["Cl", "8d", 0.2093, 0, 0.7102]], "relaxed_in": "r²SCAN", "starting_structure": "a calculated one from the Alexandria database"}, "ground_state": {"method": "r²SCAN", "program": "dft", "energy_above_hull_meV_per_atom": 50, "magnetic_order": "none"}, "notes_on_the_results": {"notes": ["Holes, whose edge lies at the zone-boundary point k = (0, 0, 1): 0.39 mₑ along c, 0.58 along a and 220 along b, with a harmonic mean of 0.70. Their density-of-states mass, with all bands and valleys, is 1.97 mₑ. At the edge's own wavevector, the next band lies 0.17 eV lower. Among the states within 0.1 eV of the edge, that vertical distance falls to about 0.11 eV."]}, "run_times": {"this_property": ["r²SCAN single point with band energies (8 atoms, 75 k-points, bands at 62 k-points): 15 s on 4 vCPUs (Intel Xeon).", "r²SCAN single point with band energies, 5 runs (8 atoms, 75 k-points): from 9 s (bands at 168 k-points) to 17 s (bands at 320 k-points) on 16 vCPUs, summing to 60 s.", "BoltzTraP2, band interpolation and Boltzmann transport (8 atoms, 3 bands, 699 irreducible k-points): 21 s on 4 vCPUs (AMD EPYC).", "Together these used 18 vCPU-minutes."]}}